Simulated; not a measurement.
{"formula": "USi3", "space_group": "Pm-3m", "property": "relaxed structure and ground state", "method": {"name": "RPBE", "program": "dft", "in_general": "The crystal is relaxed with density functional theory in a plane-wave PAW code, using RPBE, a GGA functional, with spin. DFT starts from a learned potential's guess (PET-MAD or PET-OMat) where that lies near the starting structure, and from the starting structure too where the guess goes far. A few collinear magnetic orders are tried wherever a moment survives, and the relaxation keeps the starting symmetry unless such an order lowers it. All this is at 0 K, for perfectly ordered crystals, without zero-point energy, spin–orbit coupling, a Hubbard U or long-range dispersion forces.", "caveats": ["Spin–orbit coupling, which is left out, splits the 5f bands of uranium, and DFT can miss strong correlation in them, so the real states at the Fermi level may be quite different."]}, "notes": ["Uranium has no stable isotope, so this crystal is radioactive."], "values": {"volume_Å3_per_atom": 16.53, "density_g_per_cm3": 8.09, "formation_energy_eV_per_atom": -0.361, "band_gap_eV": 0.0, "magnetic_order": "none"}, "structure": {"cell": {"a": 4.044}, "sites": [["U", "1a", 0, 0, 0], ["Si", "3c", 0, 0.5, 0.5]], "relaxed_in": "RPBE", "starting_structure": "a measured one from the Crystallography Open Database", "before_relaxation": {"space_group": "Pm-3m", "cell": {"a": 4.036}, "sites": [["U", "1a", 0, 0, 0], ["Si", "3c", 0, 0.5, 0.5]]}}, "measured": ["Measured at an unlisted temperature: a = 4.036 Å (Fiz.-Khim. Splavov Tugoplavkikh Soedin. Toriem Uranom, page 123, 1972; COD 1539619). The relaxed volume is 0.6% larger."], "notes_on_the_results": {"notes": ["Relaxed USi₃: space group Pm-3m, 4 atoms in the primitive cell, 16.53 Å³ per atom, 8.09 g/cm³", "Neighbours: U has 12 Si at 2.86 Å [cuboctahedron]. Si has 4 U at 2.86 Å and 8 Si at 2.86 Å [cuboctahedron].", "Formation energy: −0.361 eV per atom, from α-U (space group Cmcm) and Si (space group Fd-3m).", "Magnetism: no moments. No lower state came from starting with parallel or opposed spins.", "Band gap (RPBE): none, so it is a metal. The density of states at the Fermi level, averaged over about 0.1 eV, is 0.82 per eV per atom. Spin–orbit coupling, which is left out, splits the 5f bands of uranium, and DFT can miss strong correlation in them, so the real states at the Fermi level may be quite different."]}, "run_times": {"this_calculation": ["RPBE single point, 8 runs: from 1 s (4 atoms, 500 k-points, light settings) to 11 s (8 atoms, 250 k-points, spin-polarised, light settings) on 4 vCPUs (Intel Xeon), summing to 42 s.", "RPBE relaxation, 2 runs (4 atoms): 9 s (686 k-points, 5 steps) and 15 s (3,456 k-points, 4 steps) on 4 vCPUs (Intel Xeon).", "RPBE single point with band energies (4 atoms, 686 k-points, bands at 140 k-points): 4 s on 4 vCPUs (Intel Xeon).", "Together these used 4.7 vCPU-minutes."]}}